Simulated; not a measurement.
{"formula": "BaO", "space_group": "Fm-3m", "property": "band gap under pressure", "method": {"name": "r²SCAN+rVV10, from cells of slightly less and more volume with the shape and atoms relaxed, at 0 K", "program": "dft", "known_error": "In our tests of r²SCAN on nine mostly stiff crystals without moments, the gap's dE/d ln V was on average 1.0 eV from the measured one and its dE/dP 7 meV per GPa, though a soft crystal's error per GPa can be many times that."}, "notes": ["The remaining notes are on the crystal's structure and ground state.", "The gap in r²SCAN+rVV10 is typically 20 to 30% too narrow, by our tests."], "caution": "The crystal's structure or ground state is in some doubt; see the notes after the results.", "values": {"gap_slope_with_pressure_meV_per_GPa": -44.2, "gap_slope_with_log_volume_eV": 3.5, "least_direct_gap_slope_with_log_volume_eV": 3.5, "hydrostatic_bulk_modulus_GPa": 79.2}, "measured": ["The measured bulk modulus is 75.4 GPa (quoted by Toher et al., arXiv:1611.05714, 2016).", "Crystals usually soften as they warm, so a modulus that is measured at room temperature tends to lie below the true one at 0 K.", "Measured: bulk modulus 70.7 GPa (298 K, adiabatic).", "Measured: bulk modulus 74.06 GPa (298 K, isothermal).", "Measured: bulk modulus 72 GPa (adiabatic)."], "structure": {"cell": {"a": 5.518}, "sites": [["Ba", "4a", 0, 0, 0], ["O", "4b", 0.5, 0.5, 0.5]], "relaxed_in": "r²SCAN+rVV10", "starting_structure": "a calculated one from the Alexandria database"}, "ground_state": {"method": "r²SCAN+rVV10", "program": "dft", "energy_above_hull_meV_per_atom": 0, "band_gap_eV": 2.27, "magnetic_order": "none"}, "notes_on_the_results": {"notes": ["With 2% less and more volume (steps of 0.02 in ln V), and the shape and atoms relaxed, the pressure changes by +1.66 and −1.51 GPa, which is a bulk modulus of 79.2 GPa.", "The r²SCAN+rVV10 gap changes by −72 meV when squeezed and by +68 meV when stretched, so dE/d ln V is 3.50 eV and dE/dP is −44.2 meV per GPa.", "The gap stays direct, so the least direct gap has nearly the same slope.", "The remaining notes are on the crystal's structure and ground state.", "The crystal's relaxation moved far from the starting structure.", "The crystal's relaxation began in space group P4_2/mnm with 8 atoms in the primitive cell, and ended within 0.03 Å of the higher symmetry of space group Fm-3m."]}, "run_times": {"this_property": ["r²SCAN+rVV10 relaxation in a fixed cell, 3 runs (2 atoms, 1,024 k-points, 1 step): 5 to 6 s each on 4 vCPUs (AMD EPYC), summing to 16 s.", "r²SCAN+rVV10 single point with band energies, 3 runs (2 atoms, 6×6×6 k-mesh, bands at 32 k-points): 4 to 5 s each on 4 vCPUs (AMD EPYC), summing to 13 s.", "Together these used 1.9 vCPU-minutes."]}}